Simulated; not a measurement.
{"formula": "TbMn2O5", "space_group": "Pbam", "property": "magnetic ground state among collinear orders", "method": {"name": "r²SCAN+U (U = 1.7 eV on Mn)", "program": "our DFT code", "known_error": "On oxides and halides with a U in our tests, it told rightly whether a magnet has a net moment or is an antiferromagnet in 158 of 184, missed measured ordered moments by 0.3 μB on average, and gave an order to 10 of 11 that really have none. Its competing phases and elements may have used one too. Put on one zero, their energies agreed within 0.13 meV per atom in nine of ten, but about one magnetic run in fifty ended in another state."}, "notes": ["The moments are spins alone, and a site's is that within a sphere whose radius is about 0.4 of its atom's shortest bond.", "A label such as Mn1 counts that element's sites, in the structure's order.", "Tb is calculated as trivalent, with its 4f electrons held in the core, so their moment and levels are left out. Its PAW file is pslibrary's, regenerated with an added f projector that was set by agreement with VASP.", "Tb's filled 4f level can really lie above the anions' bands, and narrow the gap greatly.", "In our tests on oxides, the gap in r²SCAN with a U missed measured ones by 0.5 eV on average, and was about as often too wide as too narrow."], "caution": "Some of these results are doubtful; see the notes after them.", "structure": {"cell": {"a": 7.279, "b": 8.51, "c": 5.69}, "sites": [["Tb", "4g", 0.1375, 0.3285, 0], ["Mn", "4e", 0, 0, 0.255], ["Mn", "4h", 0.0872, 0.6506, 0.5], ["O", "4f", 0, 0.5, 0.2721], ["O", "4g", 0.1622, 0.0553, 0], ["O", "4h", 0.1515, 0.0668, 0.5], ["O", "8i", 0.1043, 0.7939, 0.2433]], "relaxed_in": "r²SCAN+U (U = 1.7 eV on Mn)", "starting_structure": "a calculated one from the Materials Project"}, "values": {"magnetic_order_without_4f_moments": "antiferromagnetic", "kind_of_order_is_decided_in_this_method": true, "net_moment_without_4f_moments_μB_per_formula_unit": 0.0, "site_moments_without_4f_moments_μB": {"Mn1": [2.62, -2.62], "Mn2": [3.27, -3.27], "O3": [0.04, -0.04]}, "list_of_orders": [{"order": "the ground state's order (spins opposed in none of the Mn1–Mn1 pairs at 2.80 Å, all of the Mn2–Mn2 pairs at 2.87 Å, none of the Mn1–Mn2 pairs at 3.34 Å, half at 3.55 Å and half of the Mn1–Mn1 pairs at 5.60 Å)", "energy_meV_per_magnetic_atom": -5.0}, {"order": "parallel spins", "energy_meV_per_magnetic_atom": 0}, {"order": "spins opposed in none of the Mn1–Mn1 pairs at 2.80 Å, all of the Mn2–Mn2 pairs at 2.87 Å, half of the Mn1–Mn2 pairs at 3.34 Å, half at 3.55 Å and all of the Mn1–Mn1 pairs at 5.60 Å", "energy_meV_per_magnetic_atom": 0.2}, {"order": "spins opposed in all of the Mn1–Mn1 pairs at 2.80 Å, all of the Mn2–Mn2 pairs at 2.87 Å, half of the Mn1–Mn2 pairs at 3.34 Å, half at 3.55 Å and none of the Mn1–Mn1 pairs at 5.60 Å", "energy_meV_per_magnetic_atom": 1.5}]}, "ground_state": {"method": "r²SCAN+U", "program": "our DFT code", "energy_above_hull_meV_per_atom": 0}, "notes_on_the_results": {"notes": ["By their coarse meshes of k-points, the list's energies can be several meV off.", "Spins are parallel out to 2.79 Å, and opposed in all of the Mn2–Mn2 pairs at 2.86 Å and in none of the Mn1–Mn1 pairs at 2.90 Å.", "This is the lowest state found from 45 collinear starts. The list's distances and energies, per Mn, are from rougher runs with fewer k-points, on the structure relaxed from parallel spins. With the two compared states relaxed and with the full k-points, this state lies 6.3 meV per Mn below parallel spins. The list leaves out further states, from +0.4 up.", "The electrons with a U may settle in several states, and this is the lowest that a search found in this cell."]}}